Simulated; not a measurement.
{"formula": "K2NaGaAs2", "space_group": "Ibam", "property": "electric field gradients and quadrupole couplings", "method": {"name": "r²SCAN+rVV10", "program": "dft", "known_error": "In our tests on 74 crystals, 83 quadrupole couplings of various elements lay typically 10% from the measured ones, and within 25% four times in five, though small ones can be far off."}, "notes": ["The gradients are for atoms at rest. Vzz is the tensor's principal value of largest size. A coupling is the size of eQVzz/h, for the isotope's tabulated quadrupole moment Q (Stone, IAEA, INDC(NDS)-0833, 2021).", "The remaining notes are on the crystal's structure and ground state.", "The gap in r²SCAN+rVV10 is typically 20 to 30% too narrow, by our tests."], "structure": {"cell": {"a": 6.671, "b": 14.743, "c": 6.535}, "sites": [["K", "8j", 0.2401, 0.1727, 0], ["Na", "4a", 0, 0, 0.25], ["Ga", "4b", 0.5, 0, 0.25], ["As", "8j", 0.2032, 0.4046, 0]], "relaxed_in": "r²SCAN+rVV10", "starting_structure": "a measured one from the Crystallography Open Database"}, "values": {"sites": {"K": {"Vzz_1e21_V_per_m2": -1.55, "asymmetry": 0.04, "isotope": "39K", "quadrupole_coupling_size_MHz": 2.25, "highest_NQR_line_MHz": 1.13}, "Na": {"Vzz_1e21_V_per_m2": 1.05, "asymmetry": 0.24, "isotope": "23Na", "quadrupole_coupling_size_MHz": 2.64, "highest_NQR_line_MHz": 1.33}, "Ga": {"Vzz_1e21_V_per_m2": 0.44, "asymmetry": 0.05, "isotope": "69Ga", "quadrupole_coupling_size_MHz": 1.8, "highest_NQR_line_MHz": 0.903}, "As": {"Vzz_1e21_V_per_m2": -14.4, "asymmetry": 0.18, "Vzz_axis": "at 88° to its shortest bond (to Ga)", "isotope": "75As", "quadrupole_coupling_size_MHz": 108, "highest_NQR_line_MHz": 54.5}}}, "ground_state": {"method": "r²SCAN+rVV10", "program": "dft", "energy_above_hull_meV_per_atom": 0, "magnetic_order": "none"}, "notes_on_the_results": {"notes": ["By Löwdin's projections, As's p orbital along the axis of Vzz holds 1.66 electrons, and the two across it 1.32 each on average. These counts move charge from anions to cations, so they compare only between sites with like neighbours, and to about 0.03 electron. In our tests such counts followed large changes of a gradient, but not always those of about 10%."]}, "run_times": {"this_property": ["r²SCAN+rVV10 single point with electric field gradients (12 atoms, 128 k-points): 29 s on 4 vCPUs (AMD EPYC).", "r²SCAN+rVV10 single point (12 atoms, 128 k-points): 36 s on 4 vCPUs (AMD EPYC).", "Together these used 4.3 vCPU-minutes."]}}